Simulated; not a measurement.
{"formula": "BiMgAuTe3", "space_group": "P2_1/m", "property": "band gap", "method": {"name": "HSE06, without phonons or spin–orbit coupling, but for the values that name the coupling", "program": "dft", "known_error": "In our tests HSE06 closed several narrow gaps, of up to 0.3 eV, and an optical one of 0.75 eV. A zero can also be false where the real crystal has a lower symmetry."}, "notes": ["The calculation keeps the crystal's symmetry, so it could miss a gap that needs orbitals or charges to order, or atoms to pair."], "values": {"band_gap_eV": 0.0, "band_gap_with_spin_orbit_eV": 0.0}, "structure": {"cell": {"a": 8.591, "b": 4.378, "c": 9.516, "beta": 100}, "sites": [["Bi", "2e", 0.1576, 0.25, 0.1848], ["Mg", "2e", 0.6501, 0.25, 0.1609], ["Au", "2e", 0.0984, 0.25, 0.5095], ["Te", "2e", 0.1061, 0.25, 0.8584], ["Te", "2e", 0.5911, 0.25, 0.8547], ["Te", "2e", 0.719, 0.25, 0.4626]], "relaxed_in": "r²SCAN+rVV10", "starting_structure": "a calculated one from the Alexandria database"}, "ground_state": {"method": "r²SCAN+rVV10", "program": "dft", "energy_above_hull_meV_per_atom": 99, "band_gap_eV": 0.0, "band_gap_with_spin_orbit_eV": 0.0, "magnetic_order": "none"}, "notes_on_the_results": {"notes": ["When HSE06 is made self-consistent with spin–orbit coupling, there is still no gap."]}, "run_times": {"this_property": ["HSE06 single point with band energies (12 atoms, 48 k-points, bands at 7 k-points): 51 s on 16 vCPUs (Intel Xeon).", "r²SCAN+SOC single point with band energies (12 atoms, 80 k-points, with a search for the band edges over many further k-points): 52 s on 16 vCPUs (AMD EPYC).", "HSE06+SOC single point with band energies (12 atoms, 48 k-points, bands at 5 k-points): 8.1 min on 16 vCPUs (AMD EPYC).", "r²SCAN single point (12 atoms, 30 k-points): 13 s on 4 vCPUs (AMD EPYC).", "r²SCAN single point (12 atoms, 252 k-points): 16 s on 16 vCPUs (AMD EPYC).", "r²SCAN single point with band energies, 3 runs (12 atoms, 140 k-points): from 12 s (bands at 44 k-points) to 20 s (bands at 191 k-points) on 16 vCPUs (AMD EPYC), summing to 45 s.", "Together these used 2.9 vCPU-hours."]}}